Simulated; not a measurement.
{"formula": "C16H16N2O2", "space_group": "P-1", "property": "relaxed structure and formation energy", "method": {"name": "r²SCAN+rVV10", "program": "dft", "known_error": "On molecular and organic crystals with hydrogen in our tests, none with a Hubbard U, it put 14 formation energies 0.1 eV per atom below their measured enthalpies, and made volumes 5% too small, on average. Its competing phases and elements may have used any of our builds. Put on one zero, their energies agreed within 0.13 meV per atom in nine of ten, but about one magnetic run in fifty ended in another state."}, "notes": ["The hull is built from a list of measured and predicted phases of these elements, in the same method. Most of those were relaxed by a learned potential and then loosely by DFT, which in a few left the potential's cell as it was.", "The formation energy leaves out zero-point energy, which matters with so much hydrogen, and in our tests those of compounds rich in N–H bonds lay 0.06 to 0.19 eV per atom below their measured enthalpies.", "The cohesive energy is relative to free atoms, and not to free molecules.", "An organic compound can lie far above the hull and still keep, since its bonds change only over high barriers.", "The groups are judged by their atoms' distances, and leave out bonds to metals.", "A label such as C1 counts that element's sites, in the structure's order.", "The formation energy is relative to graphite, H₂ molecules, O₂ molecules and N₂ molecules.", "Our list of phases has no other structure of this formula, so none was compared.", "In a crystal of molecules, the gap in r²SCAN+rVV10 was typically 35 to 45% narrower than by G₀W₀ in our tests."], "structure": {"cell": {"a": 5.411, "b": 6.603, "c": 9.652, "alpha": 103.08, "beta": 96.65, "gamma": 106.79}, "sites": [["C", "2i", 0.0414, 0.1858, 0.4043], ["C", "2i", 0.058, 0.3589, 0.3254], ["C", "2i", 0.0602, 0.0846, 0.96], ["C", "2i", 0.0893, 0.6843, 0.1772], ["C", "2i", 0.154, 0.4695, 0.8289], ["C", "2i", 0.1661, 0.6289, 0.7551], ["C", "2i", 0.2987, 0.5148, 0.3303], ["C", "2i", 0.3153, 0.6758, 0.2581], ["H", "2i", 0.1076, 0.9697, 0.6571], ["H", "2i", 0.012, 0.7654, 0.4901], ["H", "2i", 0.229, 0.1556, 0.4233], ["H", "2i", 0.3059, 0.907, 0.08], ["H", "2i", 0.3303, 0.4692, 0.8938], ["H", "2i", 0.3559, 0.7503, 0.764], ["H", "2i", 0.478, 0.5084, 0.3891], ["H", "2i", 0.5045, 0.7918, 0.2599], ["O", "2i", 0.2955, 0.1395, 0.9541], ["N", "2i", 0.1229, 0.8441, 0.1005]], "relaxed_in": "r²SCAN+rVV10", "before_relaxation": {"source": "a measured one from the Crystallography Open Database", "space_group": "P-1", "cell": {"a": 5.35, "b": 6.737, "c": 10.228, "alpha": 99.58, "beta": 96.15, "gamma": 106.53}, "sites": [["C", "2i", 0.0099, 0.1905, 0.4012], ["C", "2i", 0.0348, 0.3631, 0.3215], ["C", "2i", 0.0598, 0.084, 0.9602], ["C", "2i", 0.0817, 0.6802, 0.1719], ["C", "2i", 0.1573, 0.4722, 0.8379], ["C", "2i", 0.1774, 0.6273, 0.7634], ["C", "2i", 0.2722, 0.5162, 0.329], ["C", "2i", 0.2966, 0.6737, 0.2557], ["H", "2i", 0.0456, 0.9449, 0.6593], ["H", "2i", 0.1184, 0.8037, 0.5406], ["H", "2i", 0.1778, 0.2104, 0.4541], ["H", "2i", 0.2807, 0.8942, 0.0824], ["H", "2i", 0.3045, 0.4707, 0.8945], ["H", "2i", 0.3404, 0.7292, 0.7707], ["H", "2i", 0.42, 0.5138, 0.3847], ["H", "2i", 0.4593, 0.7759, 0.2632], ["O", "2i", 0.2945, 0.1339, 0.9512], ["N", "2i", 0.1213, 0.84, 0.095]]}}, "values": {"formation_energy_eV_per_atom": -0.172, "energy_above_hull_meV_per_atom": 144, "cohesive_energy_eV_per_atom": 5.06, "band_gap_eV": 2.67, "gap_is_direct": false, "least_direct_gap_eV": 2.71, "density_g_per_cm3": 1.41, "volume_Å3_per_atom": 8.76, "magnetic_order": "none", "covalent_groups_of_non_metals_per_formula_unit": {"C16H16N2O2": 1}, "dimensions_of_bonding": 0, "is_polar": false, "nearest_neighbours_Å": {"H–N": 1.02, "C–H": 1.08, "C–O": 1.23, "C–C": 1.38}, "neighbours": {"C1": "3 H at 1.09 Å and 1 C at 1.50 Å", "C2": "3 C (2 at 1.40 and 1 at 1.50 Å)", "C3": "1 O at 1.23 Å, 1 N at 1.34 Å (O–C–N 127°) and 1 C at 1.54 Å", "C4": "2 C at 1.40 Å and 1 N at 1.40 Å", "C5, C6, C7 and C8": "1 H at 1.08 to 1.09 Å and 2 C at 1.38 to 1.40 Å (C–C–C 119 to 122°)", "H1, H2, H3, H5, H6, H7 and H8": "1 C at 1.08 to 1.09 Å", "H4": "1 N at 1.02 Å, facing 1 O at 2.31 Å (N–H···O 148°)", "O": "1 C at 1.23 Å", "N": "1 H at 1.02 Å and 2 C at 1.34 and 1.40 Å (C–N–C 128°)"}, "lowest_mixture_of_other_formulas": [{"formula": "C", "share_of_atoms": 0.403}, {"formula": "NH3·H2O", "space_group": "Pbca", "share_of_atoms": 0.389, "formation_energy_eV_per_atom": -0.675}, {"formula": "CH4", "space_group": "I-43m", "share_of_atoms": 0.208, "formation_energy_eV_per_atom": -0.258, "structure_is_from": "the Materials Project"}], "energy_above_that_mixture_meV_per_atom": 144}, "measured": ["Measured at an unlisted temperature: a = 5.350 Å, b = 6.737 Å, c = 10.228 Å, α = 99.58°, β = 96.15° and γ = 106.53° (Acta Crystallographica E, 2006; COD 2209978). The relaxed volume is 8.2% smaller. In the measured cell, the relaxed fractional coordinates put every atom but H within 0.19 Å of its measured place, and every H within 0.69 Å. A measured place of H is often rough, above all where it was found with X-rays, which hardly see H and put it too near the atom that it is bonded to.", "Measured: volume 9.55 Å³/atom (293 K, diffraction)."], "notes_on_the_results": {"notes": ["DFT reaches this structure both by itself and after a learned potential has taken the relaxation's first steps. No distortion of lower symmetry was looked for, except any that an order of spins or orbitals brings, so the crystal may be unstable against one.", "Its volume ends 8% smaller than in the measured structure from which it began. The calculation leaves out thermal and zero-point expansion.", "The strongest bonds, judged by their lengths, form separate C₁₆H₁₆O₂N₂ groups, and the shortest contact between those is H–H at 2.16 Å. Between atoms other than H it is O–N at 3.23 Å.", "No moments survive from a start with parallel spins.", "The band gap is indirect, from Γ to the zone-boundary point k = (0, 0, 0.5). The least direct gap lies at Γ. Here k is in the reciprocal axes of the conventional cell."]}, "run_times": {"relaxation_and_ground_state": ["The learned potential PET-MAD, first guess at the structure, which DFT may not use (36 atoms): 26 s on 4 vCPUs (AMD EPYC).", "r²SCAN+rVV10 single point, 2 runs (36 atoms, 30 k-points, spin-polarised): 8 to 11 s each on 16 vCPUs (AMD EPYC).", "r²SCAN+rVV10 relaxation, 5 runs (36 atoms): from 8 s (40 k-points, 2 steps) to 21 s (30 k-points, 14 steps) on 16 vCPUs (AMD EPYC), summing to 72 s.", "r²SCAN+rVV10 single point with band energies, 2 runs (36 atoms, 40 k-points): 5 s (bands at 14 k-points) and 10 s (bands at 128 k-points) on 16 vCPUs (AMD EPYC).", "Together these used 30 vCPU-minutes."]}}